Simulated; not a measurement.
{"material": "amorphous SiO₂/largely crystalline HfO₂ with an oxide layer of 75% Gd and 25% B", "family": "dipole layers between amorphous silica and largely crystalline hafnia", "design": {"dopant": "B", "codopant": "Gd", "share": 75}, "added_cations_1e14_per_cm2": {"B": 1.81, "Gd": 5.44}, "method": "Learned potentials made this structure. NEP89 quenched the two films, and PET-MAD relaxed them, and then, with every mass set to 25 u, melted the middle of the stack at 5000 K, held it at 3200 K for 4.5 ps, cooled it to 1400 K in 9 ps and then to 100 K, and relaxed it. r²SCAN in VASP at 420 eV (PAW, Γ point, dipole correction) then relaxed it for up to 12 steps, towards 0.12 eV/Å. Atoms tagged 0 stayed where the potentials put them, and those tagged 2 moved as one body. A threshold shift is the vacuum step of a blank, which is the same stack with a layer of HfO₂, less this stack's. The learned potential is poor for open 4f shells, so it melted Y in place of Gd, and only the DFT relaxation tells the two apart. There Gd is trivalent, with its 4f electrons held in the core, so their levels are left out of the gap. Our DFT code has no PAW file of Eu, Gd or Yb with 4f in the core, so VASP calculated these cells. The undoped ones are our DFT code's.", "check_against_measurements": "This method missed its check: for six elements, differences between mean shifts were 0.32 V off, where 0.25 was allowed and predicting no change gives 0.44. That supports a large change's direction, and not its size. The other quantities are unchecked. No measured shift was compared for B. Measured with Gd alone, in other stacks: about −0.35 V from a cap of unknown dose, though +0.11 V without the gate's silicon overlayer (Caraveo-Frescas et al., Applied Physics Letters, 2012).", "limits": "There is no silicon channel, gate metal or fixed charge, and the layer was put at the interface by hand. The potentials have no explicit long-range electrostatics. PET-MAD's energies favour large dipoles more than r²SCAN's do, so it probably exaggerates differences between layers. The slab's free faces can set its gap. The melt's height is fixed by an assumed volume for each oxide, which the added thickness mostly repeats.", "note": "This is one small glass. Its step scatters from glass to glass by 0.6 to 1.2 V, depending on the layer, so only the mean of many is a prediction. A state's shares are of its weight inside VASP's PAW spheres, and another division would give other shares.", "zero_of_the_shifts": "The blank only adds HfO₂ to HfO₂, which should shift nothing, yet its vacuum step lies 0.26 ± 0.05 V from that of the stack with no layer, for an unknown cause. So the zero of these shifts is unsure by about that much, and those from the blank were mostly more negative than the measured ones.", "threshold_shift_of_all_cells_V": {"mean": -0.361, "standard_error": 0.087, "cells": 128, "mean_from_the_stack_with_no_layer": -0.096}, "r2SCAN": {"vacuum_step_hafnia_less_silica_eV": -0.501, "slab_gap_eV": 4.323, "highest_filled_state_shares": {"O": 0.95, "Si": 0.0, "Hf": 0.03, "B": 0.0, "Gd": 0.02}, "lowest_empty_state_shares": {"O": 0.18, "Si": 0.0, "Hf": 0.78, "B": 0.0, "Gd": 0.04}, "threshold_shift_V": -0.838, "largest_force_left_eV_per_angstrom": 0.292, "dopants": {"B": {"effective_coordination_number": 3.23, "oxygen_bond_angstrom": 1.424, "share_of_its_oxygens_on_Si": 0.0, "share_of_its_oxygens_on_Hf": 1.0}, "Gd": {"effective_coordination_number": 4.87, "oxygen_bond_angstrom": 2.276, "share_of_its_oxygens_on_Si": 0.52, "share_of_its_oxygens_on_Hf": 0.59}}, "Si_O_Si_bridges": 40, "oxygens_on_one_Si": 15, "O_O_bonds": 0}, "structure_from_the_learned_potentials": {"cell_angstrom": [10.5, 10.5, 30.0], "elements": "O Si O O O O Si O O O Si O O O Si O O Si O Si O Si O O O Si O Si Si O Si Si O O O O Si O O O O O Si O O O O O Si Si Si Si O O O O O O O O Si O O Si Si Si O O Si O Si O Hf O O O Hf Hf Hf O O O Hf Hf O O O Hf Hf O O Hf O O O O Hf O O Hf Hf Hf O O O O O O Hf O Hf O O O O O Hf O Hf Hf O Hf O Hf O O O O O O Hf O Hf O O O O O Hf Hf O O O O B Gd O O O Gd O O O O O O O Gd Gd B O Gd O Gd", "tags": "10101111011001011011101010001011110111000010000100101010010000010110110022222221112212211212111112211222112221112121212121212121221122121211121111111111111111111111", "positions_angstrom": [[7.765, 3.384, 13.251], [9.276, 6.598, 9.191], [1.388, 10.026, 10.663], [2.996, 5.014, 5.474], [9.316, 0.028, 10.524], [7.01, 7.733, 18.62], [9.902, 6.738, 11.98], [10.247, 8.306, 11.754], [1.563, 6.036, 7.205], [8.887, 6.302, 10.725], [10.47, 9.893, 11.528], [9.256, 2.443, 7.758], [2.486, 1.594, 9.198], [7.345, 1.064, 14.554], [8.118, 1.306, 7.647], [6.861, 9.597, 10.659], [3.243, 6.319, 11.706], [5.619, 5.34, 8.745], [3.549, 1.088, 11.351], [2.741, 0.234, 10.261], [5.136, 2.849, 17.126], [3.418, 9.474, 7.728], [2.549, 4.14, 10.585], [8.483, 7.932, 8.672], [5.316, 1.982, 13.202], [4.455, 5.193, 6.176], [5.246, 6.572, 5.814], [1.819, 4.564, 6.541], [7.086, 1.96, 13.24], [4.248, 5.209, 7.834], [4.248, 0.75, 12.786], [1.554, 2.944, 10.192], [0.716, 5.791, 11.775], [9.175, 6.396, 13.34], [0.328, 7.123, 9.137], [7.122, 8.803, 13.284], [6.735, 8.697, 14.9], [5.27, 5.26, 12.882], [0.644, 3.569, 9.045], [4.739, 2.2, 7.891], [10.146, 8.079, 6.763], [4.772, 8.794, 7.152], [6.18, 8.956, 11.984], [6.522, 4.073, 8.225], [7.016, 1.912, 6.613], [3.622, 9.763, 9.33], [6.17, 6.789, 8.272], [7.376, 1.313, 11.782], [5.922, 2.996, 7.134], [5.887, 7.631, 6.899], [7.745, 0.459, 10.474], [8.675, 8.676, 7.247], [3.116, 0.81, 13.913], [8.685, 10.321, 7.295], [0.954, 2.22, 11.44], [0.257, 4.085, 6.438], [2.465, 3.141, 7.062], [2.316, 4.164, 13.184], [2.119, 8.528, 7.581], [7.323, 1.287, 9.062], [10.026, 3.853, 7.891], [3.101, 0.407, 6.995], [5.366, 3.873, 5.874], [4.838, 6.118, 11.598], [0.922, 7.451, 7.644], [6.458, 3.774, 16.695], [1.036, 0.959, 17.703], [9.201, 5.213, 8.292], [2.158, 5.111, 11.872], [5.328, 5.274, 10.3], [3.167, 1.871, 7.743], [7.318, 8.254, 6.409], [9.795, 2.498, 22.997], [8.44, 9.502, 24.457], [3.19, 5.998, 24.467], [8.44, 5.997, 24.459], [9.808, 5.997, 22.99], [7.139, 4.245, 24.096], [9.808, 9.499, 22.988], [4.553, 7.873, 18.893], [4.024, 0.746, 18.663], [6.571, 1.136, 19.786], [1.893, 7.747, 24.097], [7.145, 7.748, 24.088], [9.154, 4.084, 18.608], [8.382, 0.762, 22.507], [5.99, 2.5, 24.525], [2.846, 0.849, 20.416], [0.348, 9.677, 18.588], [3.132, 4.24, 22.516], [1.636, 2.318, 20.33], [1.885, 0.75, 24.104], [10.05, 1.226, 15.836], [8.0, 9.173, 15.876], [7.173, 6.182, 20.556], [9.633, 5.961, 20.876], [8.072, 0.739, 16.434], [0.738, 2.498, 24.526], [5.661, 4.245, 22.712], [5.237, 2.52, 19.213], [1.131, 6.635, 17.717], [4.556, 5.998, 22.994], [0.412, 4.245, 22.714], [6.0, 6.003, 24.517], [6.27, 0.095, 17.415], [9.178, 2.485, 20.858], [3.144, 7.75, 22.513], [5.66, 0.752, 22.712], [4.544, 2.499, 23.004], [1.289, 8.556, 17.258], [3.205, 7.898, 20.381], [3.68, 4.053, 18.873], [6.001, 9.496, 24.518], [7.227, 9.366, 20.523], [5.671, 7.75, 22.7], [2.503, 5.581, 16.607], [7.138, 0.751, 24.096], [6.429, 4.002, 19.758], [4.555, 9.5, 22.996], [8.511, 7.748, 20.296], [3.181, 2.501, 24.485], [5.729, 6.055, 19.248], [8.382, 4.239, 22.508], [8.378, 4.346, 20.373], [0.748, 6.001, 24.521], [0.38, 3.165, 16.916], [3.189, 9.501, 24.468], [4.262, 2.352, 20.919], [0.412, 0.752, 22.713], [3.131, 0.762, 22.518], [2.47, 3.775, 17.27], [4.392, 9.617, 20.842], [1.887, 4.245, 24.103], [8.432, 2.5, 24.476], [2.932, 2.648, 15.68], [0.422, 7.749, 22.704], [4.276, 6.088, 20.809], [8.395, 7.75, 22.503], [8.418, 0.656, 20.35], [5.791, 9.616, 19.161], [9.738, 9.536, 20.747], [0.748, 9.495, 24.52], [9.022, 0.255, 18.391], [1.879, 9.577, 19.94], [0.297, 1.746, 16.867], [4.415, 0.597, 16.316], [5.623, 7.512, 11.546], [6.092, 4.234, 15.195], [9.719, 7.832, 18.599], [4.188, 3.771, 14.219], [10.017, 5.584, 16.97], [4.933, 9.853, 12.47], [5.337, 9.445, 15.232], [7.642, 2.692, 16.833], [1.846, 6.714, 19.6], [6.814, 7.075, 15.204], [0.984, 4.606, 18.575], [8.207, 7.05, 16.94], [1.092, 1.801, 13.655], [10.242, 4.34, 17.806], [6.588, 5.235, 17.49], [2.213, 4.4, 20.472], [0.103, 0.136, 12.932], [7.31, 5.421, 13.704]]}, "structure_after_r2SCAN": {"cell_angstrom": [10.5, 10.5, 30.0], "elements": "O Si O O O O Si O O O Si O O O Si O O Si O Si O Si O O O Si O Si Si O Si Si O O O O Si O O O O O Si O O O O O Si Si Si Si O O O O O O O O Si O O Si Si Si O O Si O Si O Hf O O O Hf Hf Hf O O O Hf Hf O O O Hf Hf O O Hf O O O O Hf O O Hf Hf Hf O O O O O O Hf O Hf O O O O O Hf O Hf Hf O Hf O Hf O O O O O O Hf O Hf O O O O O Hf Hf O O O O B Gd O O O Gd O O O O O O O Gd Gd B O Gd O Gd", "tags": "10101111011001011011101010001011110111000010000100101010010000010110110022222221112212211212111112211222112221112121212121212121221122121211121111111111111111111111", "positions_angstrom": [[7.743, 3.518, 13.004], [9.276, 6.598, 9.191], [1.432, 10.11, 10.696], [2.996, 5.014, 5.474], [9.333, 0.009, 10.481], [7.599, 7.918, 18.529], [10.054, 6.75, 11.948], [10.388, 8.306, 11.676], [1.563, 6.036, 7.205], [8.938, 6.326, 10.753], [10.492, 9.911, 11.505], [9.256, 2.443, 7.758], [2.486, 1.594, 9.198], [7.57, 1.269, 14.528], [8.118, 1.306, 7.647], [6.853, 9.626, 10.585], [3.29, 6.348, 11.61], [5.619, 5.34, 8.745], [3.678, 1.13, 11.309], [2.799, 0.27, 10.279], [5.721, 2.982, 17.126], [3.418, 9.474, 7.728], [2.632, 4.107, 10.525], [8.483, 7.932, 8.672], [5.392, 2.036, 13.274], [4.455, 5.193, 6.176], [5.246, 6.572, 5.814], [1.819, 4.564, 6.541], [7.154, 2.063, 13.183], [4.248, 5.209, 7.834], [4.324, 0.824, 12.792], [1.576, 2.95, 10.172], [0.793, 5.726, 11.671], [9.423, 6.482, 13.371], [0.328, 7.123, 9.137], [7.298, 8.903, 13.172], [7.048, 8.855, 14.825], [5.331, 5.387, 12.886], [0.644, 3.569, 9.045], [4.739, 2.2, 7.891], [10.146, 8.079, 6.763], [4.772, 8.794, 7.152], [6.24, 9.028, 11.96], [6.522, 4.073, 8.225], [7.016, 1.912, 6.613], [3.622, 9.763, 9.33], [6.17, 6.789, 8.272], [7.398, 1.296, 11.774], [5.922, 2.996, 7.134], [5.887, 7.631, 6.899], [7.765, 0.466, 10.456], [8.675, 8.676, 7.247], [3.144, 0.862, 13.862], [8.685, 10.321, 7.295], [0.994, 2.23, 11.421], [0.257, 4.085, 6.438], [2.465, 3.141, 7.062], [2.468, 4.199, 13.143], [2.119, 8.528, 7.581], [7.323, 1.287, 9.062], [10.026, 3.853, 7.891], [3.101, 0.407, 6.995], [5.366, 3.873, 5.874], [4.891, 6.188, 11.581], [0.922, 7.451, 7.644], [6.949, 3.953, 16.595], [1.502, 1.081, 17.551], [9.201, 5.213, 8.292], [2.256, 5.097, 11.809], [5.384, 5.307, 10.306], [3.167, 1.871, 7.743], [7.318, 8.254, 6.409], [10.356, 2.735, 22.871], [9.001, 9.739, 24.331], [3.751, 6.235, 24.341], [9.001, 6.234, 24.333], [10.369, 6.234, 22.864], [7.7, 4.482, 23.97], [10.369, 9.736, 22.862], [5.147, 8.126, 18.803], [4.588, 0.964, 18.627], [7.143, 1.387, 19.684], [2.454, 7.985, 23.971], [7.706, 7.986, 23.962], [9.578, 4.416, 18.47], [8.943, 0.999, 22.381], [6.551, 2.737, 24.399], [3.395, 1.072, 20.323], [0.885, 9.823, 18.483], [3.693, 4.477, 22.39], [2.236, 2.564, 20.026], [2.446, 0.987, 23.978], [10.46, 1.409, 15.735], [8.385, 9.363, 15.687], [7.744, 6.415, 20.478], [10.212, 6.183, 20.764], [8.463, 0.914, 16.327], [1.299, 2.735, 24.4], [6.222, 4.483, 22.586], [5.786, 2.777, 19.168], [1.694, 6.8, 17.506], [5.117, 6.235, 22.868], [0.973, 4.483, 22.588], [6.561, 6.24, 24.391], [6.792, 0.284, 17.347], [9.742, 2.725, 20.725], [3.705, 7.987, 22.387], [6.221, 0.989, 22.586], [5.104, 2.736, 22.878], [1.864, 8.73, 17.146], [3.77, 8.136, 20.246], [4.174, 4.235, 18.811], [6.562, 9.734, 24.392], [7.812, 9.603, 20.401], [6.232, 7.987, 22.574], [2.984, 5.541, 16.427], [7.7, 0.988, 23.97], [6.968, 4.252, 19.695], [5.116, 9.737, 22.87], [9.074, 7.965, 20.163], [3.742, 2.738, 24.359], [6.307, 6.3, 19.162], [8.944, 4.476, 22.382], [8.916, 4.59, 20.282], [1.31, 6.239, 24.395], [0.816, 3.302, 16.902], [3.75, 9.738, 24.342], [4.804, 2.553, 20.842], [0.973, 0.99, 22.587], [3.692, 0.999, 22.392], [2.873, 3.827, 17.348], [4.946, 9.838, 20.743], [2.448, 4.482, 23.977], [8.993, 2.737, 24.35], [3.433, 2.665, 15.845], [0.983, 7.986, 22.578], [4.841, 6.344, 20.693], [8.956, 7.987, 22.377], [8.986, 0.892, 20.212], [6.35, 9.857, 19.098], [10.307, 9.763, 20.604], [1.309, 9.732, 24.394], [9.535, 0.436, 18.257], [2.448, 9.794, 19.805], [0.725, 1.9, 16.788], [4.842, 0.812, 16.301], [5.682, 7.575, 11.551], [6.425, 4.391, 15.134], [10.289, 8.004, 18.472], [4.325, 4.034, 14.352], [10.552, 5.778, 16.764], [5.006, 9.908, 12.5], [5.674, 9.604, 15.207], [8.188, 2.917, 16.641], [2.484, 6.942, 19.359], [7.113, 7.246, 15.153], [1.418, 4.875, 18.466], [8.69, 7.193, 16.756], [1.138, 1.785, 13.633], [10.682, 4.6, 17.675], [7.066, 5.422, 17.391], [2.665, 4.72, 20.402], [0.033, 0.156, 12.912], [7.464, 5.596, 13.554]]}, "run_times": ["melt and quench of 2 cells with the learned potential PET-MAD, 64 runs (164 atoms): 2,567 to 9,556 s each on 4 vCPUs (AMD EPYC, Intel Xeon).", "r²SCAN relaxation in VASP, 128 runs (164 atoms): 756 to 5,720 s each on 16 vCPUs (AMD EPYC, Intel Xeon).", "HSE06 single point in VASP, 4 runs (164 atoms): 1,456 to 2,248 s each on 16 vCPUs (AMD EPYC, Intel Xeon)."]}